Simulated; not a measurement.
{"formula": "MgCd4Te5", "space_group": "R3m", "property": "point defect", "of": {"defect": "interstitial Te"}, "method": {"name": "HSE06 supercell at one k-point, with the atoms held where r²SCAN+rVV10 left them after a search in PBEsol, and corrected for its size", "program": "VASP 6.6.1, with our DFT code for the band gap and the permittivities, and pydefect 0.10.1 for the correction", "known_error": "This sort of defect wasn't checked systematically, but donors' levels deeper than 0.1 eV were 0.3 eV from measured ones on average, and anion vacancies' 0.5 eV."}, "notes": ["Charges from +2 to −2 were calculated, in a supercell of 70 atoms whose images lie 12.2 Å apart. There, at one mean-value k-point, away from Γ, VASP relaxed 16 defect structures with PBEsol, and then, with r²SCAN+rVV10, the best at each charge that the defect held. A relaxation stops, often at its first step in the second functional, once it is predicted to gain under 4 meV more in the first or 8 meV in the second, and that gain is counted. One that runs out of steps may have up to 50 meV left. The size correction (after Kumagai and Oba) uses a static permittivity of 9.6 to 9.8 by axis.", "Each charge's spin was chosen at a k-point that splits degenerate levels, and in PBEsol unless another came close there, so a higher one may be the true one. Only its likeliest places were calculated, so a lower one may have been missed. Only the nearest neighbours are listed, so longer bonds may be left out.", "The remaining notes are on the crystal's structure and ground state.", "The gap in r²SCAN+rVV10 is typically 20 to 30% too narrow, by our tests.", "With spin–orbit coupling a gap in r²SCAN+rVV10 is usually too narrow, so it needn't be nearer the real one than the gap without."], "caution": "Some of these results are doubtful; see the notes after them.", "values": {"host_band_gap_eV": 1.78, "stable_charges": [2, 1, 0], "transition_levels": [{"charges": "+2/+1", "above_valence_band_eV": 0.08, "below_conduction_band_eV": 1.7}, {"charges": "+1/0", "above_valence_band_eV": 0.08, "below_conduction_band_eV": 1.7}]}, "structure": {"cell": {"a": 4.601, "c": 56.287}, "sites": [["Mg", "3a", 0, 0, 0], ["Cd", "3a", 0, 0, 0.1998], ["Cd", "3a", 0, 0, 0.3991], ["Cd", "3a", 0, 0, 0.6001], ["Cd", "3a", 0, 0, 0.7995], ["Te", "3a", 0, 0, 0.1496], ["Te", "3a", 0, 0, 0.3488], ["Te", "3a", 0, 0, 0.5499], ["Te", "3a", 0, 0, 0.7493], ["Te", "3a", 0, 0, 0.9504]], "relaxed_in": "r²SCAN+rVV10", "starting_structure": "a calculated one from the Alexandria database"}, "ground_state": {"method": "r²SCAN+rVV10", "program": "our DFT code", "energy_above_hull_meV_per_atom": 1, "magnetic_order": "none"}, "notes_on_the_results": {"notes": ["VASP then ran HSE06 on five of the defect's structures and on the perfect cell, with the atoms held. Those are the states that were stable in r²SCAN or might become so, and the hybrid hasn't tested any other charge. The valence-band top is the perfect cell's highest level, moved by r²SCAN's step from its k-point to the true top, and the gap of 1.8 eV is HSE06's by our DFT code. These values leave out spin–orbit coupling, which narrows the ground state's gap by 0.26 eV.", "As the Fermi level rises through the gap, the defect's charge goes from +2 to +1, then 0. (+2/+1) lies 0.08 eV above the valence-band top and 1.70 eV below the conduction-band bottom. (+1/0) lies 0.08 eV above the valence-band top and 1.70 eV below the conduction-band bottom. No negative state was found to be stable in the gap.", "Counting from the valence-band top, the study from r²SCAN+rVV10's energies, in the same gap, has (+2/+1) at 0.10 eV; (+1/0) at 0.13 eV.", "At a charge of 0, it has 2 Mg at 2.66 to 2.90 Å and 1 Te at 2.77 Å, and one Te atom has moved 1.2 Å away from it. At a charge of +1, with one unpaired electron and 70% of the atoms' spin on two Te, it has 1 Te at 2.72 Å and 2 Mg at 2.73 to 3.02 Å, and one Te atom has moved 1.3 Å away from it. At a charge of +2, it has 3 Te at 2.79 to 3.08 Å and 3 Cd at 3.06 to 3.25 Å, and one Cd atom has moved 0.8 Å away from it.", "That near the valence-band top, and at so high a charge, (+2/+1) may not lie in the gap at all, given the error of the correction for the cell's size.", "The charge +1 is stable by only 0.01 eV, which is within this method's error, so it may not be stable at all."]}, "run_times": {"this_property": ["Our DFT code, r²SCAN single point, 2 runs (10 atoms): 10 s (25 k-points) and 19 s (128 k-points) on 4 vCPUs (AMD EPYC).", "Our DFT code, r²SCAN single point with band energies, 3 runs (10 atoms): from 15 s (25 k-points, bands at 7 k-points) to 30 s (64 k-points, bands at 4 k-points) on 4 vCPUs, summing to 71 s.", "Our DFT code, HSE06 single point (10 atoms, 49 k-points): 62 s on 16 vCPUs (AMD EPYC).", "Our DFT code, r²SCAN DFPT Γ-point phonons, permittivity and Born charges with their ground state (10 atoms, 100 k-points, further k-points of its own for the field's response): 2.1 min on 16 vCPUs (AMD EPYC).", "pydefect, finite-size charge corrections, 19 runs: 1 to 4 s each on 4 vCPUs, summing to 46 s.", "Its runs, timed or not, include those on the perfect crystal, and the semilocal search for the defect's structures."]}}